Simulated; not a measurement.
{"material": "amorphous Be₀.₆Zr₀.₄O₁.₄ on GaN", "family": "amorphous insulators on GaN and silicon carbide", "design": {"channel": "GaN", "host": "Be", "guest": "Zr", "share": 0.4, "nitrogen": 0}, "what": "band alignment of amorphous Be₀.₆Zr₀.₄O₁.₄ on GaN(0001)", "method": "The line-up is the mean of 10 stacks in r²SCAN, and the insulator's edges are the median of 6 vibrating cells in dielectric-dependent PBE0. All were quenched with the learned potential PET-MAD. The channel's edges are HSE06's, with spin–orbit coupling. The code is our DFT code, but for the channel's lattice and spin–orbit shift and the permittivity, which are VASP's. The interfaces are abrupt, with no interlayer. A stack has a gap if r²SCAN gives it over 0.3 eV at its one k-point. The others are averaged in, and the barriers are unsound if they are the majority. The optical permittivity is from r²SCAN in VASP.", "check_against_measurements": {"summary": "Barriers for holes were compared with 18 photoemission values from three groups, mostly of simple oxides on GaN. A change of insulator within one group's values was 0.63 eV off, against 1.03 eV for predicting no change, but among the metal oxides alone it was hardly better than predicting no change. Barriers for electrons failed the same check (1.6 eV off, no better than no change), and oxynitrides, the interface's own dipole and the other properties are unchecked.", "properties": {"barrier for holes": {"bar": "missed, with an error in a change of 0.63 eV, where 0.5 was allowed and predicting no change gives 1.03", "least_change_taken_as_resolved": "0.65 eV"}}, "failed": {"barrier for electrons": "an error in a change of 1.63 eV, against a bar of 0.50 and 1.60 for predicting no change"}}, "known_limit": "Against 12 measured cases on GaN and SiC, ten of this method's conduction edges were within about 0.8 eV, as often high as low. MgO's was about 3 eV too low, and that of an oxide of Al and Ti 1.5 eV too high. So a change in the barrier for electrons between insulators was no better than predicting none.", "caveats": ["By our own rule, a cell is partly crystallised if its cations' strongest Bragg peak is over half a perfect crystal's. Glassy ones have 0.15 to 0.4 of it, and some lie between.", "The hybrid's gaps of these glasses can miss those of real films by about 2 eV either way. Silica's is 9.9 eV against a measured 8.9 (Afanas'ev and Stesmans, 2000), and MgO's barriers on GaN are 2.3 eV for holes and 0.1 for electrons, against a measured 1.2 and 2.8 (Supardan and colleagues, 2019)."], "percent_of_stacks_with_a_gap": 100.0, "channel_gap_ev": 3.154, "values": {"electron_barrier_ev": 1.963, "hole_barrier_ev": 1.33, "insulator_gap_ev": 6.448, "density_g_cm3": 4.107, "optical_permittivity": 3.7}, "standard_errors_of_sampling": {"electron_barrier_ev": 0.112, "hole_barrier_ev": 0.076, "insulator_gap_ev": 0.093, "density_g_cm3": 0.049, "optical_permittivity": 0.05}, "partly_crystallised_but_counted_with_the_rest": {"stacks": "0 of 10", "cells_of_the_glass": "0 of 6"}, "definitions": "The barrier for holes is the channel's valence edge less the insulator's, and that for electrons is the insulator's conduction edge less the channel's. By our own rule, the glass's valence edge passes over one filled level for every 20 anions, which in oxides usually puts it 0.2 to 0.7 eV under the highest, and with nitrogen can put it further. Its conduction edge passes over up to as many empty levels that are spread over fewer than ten atoms.", "run_times": ["r²SCAN and HSE06 on the channel's crystal in our DFT code (4 atoms): 11 s on 16 vCPUs (Intel Xeon).", "melt, quench and vibrations of the glass with PET-MAD, 6 runs (120 atoms): 2,564 to 3,360 s each on 4 vCPUs (AMD EPYC).", "r²SCAN relaxation of the glass in our DFT code, 6 runs (120 atoms): 174 to 343 s each on 16 vCPUs (AMD EPYC, Intel Xeon).", "levels of the glass in our DFT code, once with HSE06 and twice with dielectric-dependent PBE0, 6 runs (120 atoms): 174 to 747 s each on 16 vCPUs (AMD EPYC, Intel Xeon).", "melt and quench of the insulator on the channel with PET-MAD, 10 runs (304 atoms): 1,406 to 2,972 s each on 16 vCPUs (AMD EPYC).", "r²SCAN relaxation of the stack in our DFT code, 10 runs (394 atoms): 328 to 767 s each on 16 vCPUs (AMD EPYC, Intel Xeon)."]}